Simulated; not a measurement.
{"step": "Al(CH3CH(CH2)CH3)2I* → Al(CH3CH(CH2)CH3)2* + I*", "abbreviations": {"CH3CH(CH2)CH3": "isobutyl, C4H9"}, "face": "θ-CuAl₂(001)", "about": "Part of a network of reactions for the thermal atomic layer deposition of CuAl2 on itself. The slab was cut from the crystal at rev-vdW-DF2's lattice (a = 6.044, c = 4.870 Å), and is 7.1 Å thick, with its lowest 55% of atoms held and Al outermost. In rev-vdW-DF2 it had the lowest surface energy of 29 endings of 9 low-index faces that aren't polar, each in its smallest cell, at chemical potentials midway between those of the film's equilibria with its two neighbouring solids. In rev-vdW-DF2's tests of this slab with Cl, CO and an adatom, a finer k-mesh than the energies' moved an energy of adsorption by up to 0.07 eV (5.8%), a wider cell (where the site was the same) by 0.02 eV (1.8%), and more held layers by 0.10 eV (8.0%), where the percentages are of those energies' mean size. The film is taken to be this form of the crystal, though it may grow in another, or be amorphous.", "method": "Plane-wave PAW DFT in our DFT code. rev-vdW-DF2 made the structures and vibrations, from starts that learned potentials proposed, and r²SCAN+rVV10, optB88-vdW and RPBE are single points on those structures. optB88-vdW is close kin to rev-vdW-DF2, so their agreement shows little, and RPBE has no dispersion, so it binds large fragments too weakly. A star marks what is adsorbed. Each fragment is alone in its cell on a clean face, where a film that grows is crowded and rough. Energies are electronic, with no zero-point energy unless they say so. The slab is Al80Cu30, with its lowest 60 atoms held, in a cell of 1.83 nm² by 25 Å, with a dipole correction. Its k-mesh is 2×2 shifted for structures and 3×3 for energies, which are extrapolated from a Gaussian smearing of 0.2 eV. Each energy had a search for lower electronic states. rev-vdW-DF2's also tested for a magnet, and the other methods have spin only where it found one. Wavenumbers are with the slab held still, so by the reduced mass the stretch of a bond to one of its atoms is too low, by up to about half where that atom is much the lighter. Reactants and products are each at their lowest found, and apart, from runs that aren't among those timed here. Free molecules and solids were relaxed in rev-vdW-DF2 too, in cells and meshes of their own, and each method has one cutoff for them and the slab. Atoms count as bonded within 1.22 times the sum of their covalent radii plus 0.1 Å, and hollows of different stacking aren't told apart.", "search": "The learned potential PET-MAD began 18 scans and 40 guesses with the bonds half made, and refined the lowest, which it also tried at 24 other places. Another learned potential climbed from 32 copies of the lowest tops. DFT tried 3 of the lowest paths, and a lower one may exist. Moves between sites and conformers are taken to be faster than the step. One calculator jumped between all these structures, which is the likely cause of any warning on its trajectory's energy.", "known_errors": ["Against 15 barriers of small molecules on Ru, Rh, Ir and NiAl, derived from measurements (three are those of functionals that match molecular beams, one of them RPBE), the mean absolute error was 0.41 eV (46% of the mean size) in rev-vdW-DF2, 0.50 (55%) in r²SCAN+rVV10, 0.35 (39%) in optB88-vdW and 0.16 (18%) in RPBE. On average rev-vdW-DF2 put the 7 from the gas 0.56 eV (77%) too low, the 5 splittings on the surface 0.29 eV (31%) too low and the 3 recombinations 0.28 eV (22%) too high. In rev-vdW-DF2, 29 differences between them of over 0.2 eV (0.87 on average) were 58% off, and 86% had the right sign. So rev-vdW-DF2 missed our pass mark (0.2 eV and 25%, with differences under 50% off and 85% right in sign). RPBE met it. Trends between faces are barely tested. No measured case had a halogen, a precursor or a large ligand, or was on Mo or a silicide.", "In all 26 whole reactions that were checked against tabulated enthalpies (of metal halides, carbonyls and RuO₄), all four methods put the way from the gaseous precursor to the film too far uphill, by a mean 1.6 to 1.9 eV a molecule (47% to 57% of the mean size). Their spread doesn't show this error, and how it's shared among the steps is unknown.", "A random 162 steps were searched again on PET-MAD alone, about three times as hard and from another seed. In rev-vdW-DF2 its top was over 0.1 eV lower (about 14% of a typical barrier) in 24, and that much higher in 11. Only 10 of the lower ones were converged saddles that lead to the products, and those were at most 0.5 eV lower.", "As a test of the program alone, VASP made r²SCAN+rVV10 single points on the same structures for 1099 steps of smaller fragments without spin. Its barriers differed from our DFT code's by a mean 0.004 eV (0.6% of their mean size), and by at most 0.03."], "outcome": "The top is a saddle that was converged on DFT's forces, with a negative curvature along its mode. DFT relaxations from its two sides gave the structures before and after it. Those could stop at 0.05 eV/Å, so either may be a shelf and no true minimum.", "top_above_the_reactants_eV": {"rev-vdW-DF2": 0.14, "r²SCAN+rVV10": 0.26, "optB88-vdW": 0.11, "RPBE": 0.06, "range": "0.20 eV, 140% of their mean size (0.15 eV without RPBE)"}, "top_above_the_free_molecule_eV": {"rev-vdW-DF2": -1.56, "r²SCAN+rVV10": -1.46, "optB88-vdW": -1.71, "RPBE": -0.18, "range": "1.53 eV, 125% of their mean size (0.25 eV without RPBE)", "signs": "agree"}, "reaction_energy_eV": {"rev-vdW-DF2": 0.17, "r²SCAN+rVV10": 0.14, "optB88-vdW": 0.17, "RPBE": -0.01, "range": "0.18 eV, 147% of their mean size (0.03 eV without RPBE)", "signs": "too near zero to tell"}, "rates": {"about": "By transition-state theory, at kT/h over the highest in free energy of the top and the two sides, with no tunnelling, diffusion or count of equivalent paths. Where two fragments meet, a constant is per site, and is to be multiplied by both coverages. The adsorbate's atoms vibrate harmonically on a rigid slab, with imaginary modes and those under 50 cm⁻¹ raised to that, which understates the entropy of what is loosely bound.", "°C": [200, 300, 400], "forward": {"rev-vdW-DF2_zero_point_change_to_the_top_eV": -0.01, "rev-vdW-DF2_prefactor_over_the_top_at_300_°C_per_s": "4.5e+12", "log10_rate_constant_per_s": {"rev-vdW-DF2": [11.2, 11.5, 11.7], "r²SCAN+rVV10": [9.9, 10.4, 10.8], "optB88-vdW": [11.5, 11.7, 11.9], "RPBE": [12.1, 12.2, 12.3], "range": [2.2, 1.8, 1.5], "range_without_RPBE": [1.6, 1.3, 1.1]}}, "backward": {"rev-vdW-DF2_zero_point_change_to_the_top_eV": 0.0, "rev-vdW-DF2_prefactor_over_the_top_at_300_°C_per_s": "1.5e+12", "log10_rate_constant_per_s": {"rev-vdW-DF2": [12.5, 12.5, 12.4], "r²SCAN+rVV10": [10.9, 11.1, 11.3], "optB88-vdW": [12.8, 12.7, 12.6], "RPBE": [11.5, 11.6, 11.7], "range": [1.9, 1.6, 1.3], "range_without_RPBE": [1.9, 1.6, 1.3]}}, "from_the_gas": {"about": "Of an ideal gas that is trapped at every collision, and then either leaves or takes this step, on 15 sites a nm².", "collisions_per_site_and_s_at_10_Pa": [4900.0, 4500.0, 4100.0], "log10_chance_per_collision": {"rev-vdW-DF2": [0.0, 0.0, 0.0], "r²SCAN+rVV10": [0.0, 0.0, 0.0], "optB88-vdW": [0.0, 0.0, 0.0], "RPBE": [-4.3, -4.5, -4.6], "range": [4.3, 4.5, 4.6], "range_without_RPBE": [0.0, 0.0, 0.0]}}}, "in_rev-vdW-DF2": {"apart": {"Al(CH3CH(CH2)CH3)2I*": "Al to 2 Al; I to 1 Al", "Al(CH3CH(CH2)CH3)2*": "Al to 2 Al", "I*": "I to 2 Al"}, "along_the_path": {"before": {"eV_against_the_top_on_the_structures_mesh": -0.09, "parting_Al1–I28_Å": 2.82, "bonded": "Al to 1 Al; I to 1 Al"}, "top": {"eV_against_the_top_on_the_structures_mesh": 0.0, "parting_Al1–I28_Å": 3.48, "bonded": "Al to 3 Al; I to 1 Al"}, "after": {"eV_against_the_top_on_the_structures_mesh": -0.01, "parting_Al1–I28_Å": 3.93, "bonded": "Al to 3 Al; I to 1 Al"}}, "at_the_top": {"bonds_to_the_slab_Å": {"Al1–Al(s)": [2.66, 2.92, 3.11], "I28–Al(s)": [2.67]}, "own_bonds_Å": {"Al1–C2": 2.02, "C2–C5": 1.54, "C5–C7": 1.53, "C5–C11": 1.53, "Al1–C15": 2.0, "C15–C18": 1.53, "C18–C20": 1.53, "C18–C24": 1.53}, "bader_charge_e": -0.63, "bader_charges_e": {"Al1": 1.58, "C2": -0.68, "C5": 0.08, "C7": 0.02, "C11": 0.02, "C15": -0.66, "C18": 0.08, "C20": 0.01, "C24": 0.02, "I28": -0.69}, "work_function_eV": {"clean": 4.06, "with_it": 4.3}, "largest_move_of_a_slab_atom_Å": 0.37, "wavenumbers_cm-1": "25i 23 34 40 50 54 57 61 69 75 102 107 112 163 183 193 241 243 266 271 309 339 371 375 407 413 562 589 603 653 797 805 890 891 928 932 936 939 978 992 1039 1044 1135 1144 1149 1151 1180 1183 1284 1296 1298 1305 1343 1343 1360 1361 1376 1379 1426 1427 1434 1436 1446 1446 1448 1448 2805 2837 2860 2875 2913 2914 2916 2918 2919 2923 2972 2975 2977 2981 2982 2984 2989 2991", "structure_Å": "Al1 0.00 0.00 2.39; C2 -1.83 -0.36 3.15; H3 -1.71 0.03 4.18; H4 -2.59 0.30 2.69; C5 -2.38 -1.80 3.22; H6 -2.59 -2.15 2.19; C7 -1.36 -2.78 3.82; H8 -0.46 -2.85 3.20; H9 -1.79 -3.79 3.92; H10 -1.04 -2.45 4.83; C11 -3.70 -1.85 3.99; H12 -3.56 -1.54 5.04; H13 -4.13 -2.87 4.00; H14 -4.45 -1.17 3.55; C15 1.54 -0.53 3.56; H16 1.22 -0.31 4.60; H17 1.60 -1.63 3.50; C18 2.93 0.08 3.32; H19 3.16 -0.01 2.23; C20 2.96 1.57 3.66; H21 3.95 2.01 3.46; H22 2.21 2.14 3.08; H23 2.73 1.73 4.73; C24 4.02 -0.67 4.08; H25 5.02 -0.24 3.89; H26 3.83 -0.62 5.17; H27 4.05 -1.73 3.79; I28 -0.98 3.30 2.91; Al(s) 0.70 1.36 0.22; Al(s) -1.44 -0.81 0.00; Al(s) 1.07 -1.69 0.02; Al(s) -1.50 3.64 0.32"}}, "notes": ["Whatever has over nine atoms other than H is in a wider cell than the rest. Each energy is taken against its own cell's clean slab.", "No barrier was sought between the gas and its adsorbed state.", "In rev-vdW-DF2, optB88-vdW the top lies below the reactants or the products, so the barrier is only the rise to the higher of those."], "run_times": ["a search for a fragment's poses with the learned potential PET-MAD (138 atoms): 1,155 s on 16 vCPUs (AMD EPYC).", "a search for a step's saddles with the learned potential PET-MAD (138 atoms): 1,728 s on 16 vCPUs (AMD EPYC).", "rev-vdW-DF2 search for a saddle and its ends in our DFT code, with the learned potential PET-MAD choosing the steps, 2 runs (138 atoms): 947 to 1,249 s each on 16 vCPUs (AMD EPYC, Intel Xeon).", "rev-vdW-DF2 relaxation of a slab in our DFT code (110 atoms): 31 s on 16 vCPUs (AMD EPYC).", "rev-vdW-DF2 single point on a slab in our DFT code, with a search for lower electronic states, 3 runs (110 to 138 atoms): 31 to 241 s each on 16 vCPUs (AMD EPYC).", "r²SCAN+rVV10 single point on a slab in our DFT code, with a search for lower electronic states, 2 runs (110 to 138 atoms): 165 to 191 s each on 16 vCPUs (AMD EPYC).", "optB88-vdW single point on a slab in our DFT code, with a search for lower electronic states, 2 runs (110 to 138 atoms): 66 to 143 s each on 16 vCPUs (AMD EPYC, Intel Xeon).", "RPBE single point on a slab in our DFT code, with a search for lower electronic states, 2 runs (110 to 138 atoms): 41 to 75 s each on 16 vCPUs (AMD EPYC).", "searches for saddles and their ends with a learned potential, and not DFT (138 atoms): 26 s on one shared H100.", "rev-vdW-DF2 force constants of an adsorbate by finite differences in our DFT code, 5 runs (138 atoms): 714 to 955 s each on 16 vCPUs (AMD EPYC)."]}